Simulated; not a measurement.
{"formula": "K2TeI6", "space_group": "P2_1/c", "property": "Bader charges", "method": {"name": "r²SCAN+rVV10, with Bader's analysis of the density", "program": "our DFT code", "known_error": "In our tests on over 100 crystals, our DFT code's and VASP's mean charges of an element differed by 0.01 e in the median, and by about 0.3 e at most, in perchlorates, where our DFT code's match a calculation with all the electrons."}, "notes": ["A Bader charge is not an oxidation state: in a salt it's usually smaller, and in an alloy it also counts how the atoms share the space.", "Our own script averages the atoms' charges, and gives any maximum of the density on a bond between two like atoms of a non-metal or metalloid to those atoms.", "The values leave out spin–orbit coupling.", "The remaining notes are on the crystal's structure and ground state.", "The gap of a halide in r²SCAN+rVV10 is typically 25 to 35% too narrow, by our tests.", "With spin–orbit coupling a gap in r²SCAN+rVV10 is usually too narrow, so it needn't be nearer the real one than the gap without."], "caution": "The crystal's structure or ground state is in some doubt; see the notes after the results.", "structure": {"cell": {"a": 7.889, "b": 8.269, "c": 13.759, "beta": 124.45}, "sites": [["K", "4e", 0.2818, 0.0854, 0.7532], ["Te", "2a", 0, 0, 0], ["I", "4e", 0.1636, 0.0047, 0.2533], ["I", "4e", 0.2307, 0.6976, 0.0382], ["I", "4e", 0.3529, 0.1968, 0.0466]], "relaxed_in": "r²SCAN+rVV10", "starting_structure": "a calculated one from the Materials Project"}, "values": {"mean_charges_e": {"K": 0.84, "Te": 0.9, "I": -0.43}, "mean_basin_volumes_Å3": {"K": 23.0, "Te": 23.1, "I": 50.1}}, "ground_state": {"method": "r²SCAN+rVV10", "program": "our DFT code", "energy_above_hull_meV_per_atom": 0, "magnetic_order": "none"}, "notes_on_the_results": {"notes": ["The remaining notes are on the crystal's structure and ground state.", "Only estimates put some other structures of this formula higher, so one may still be lower. They rest partly on a stored DFT result in our DFT code's r²SCAN, shifted by a fit to the scale of our DFT code's r²SCAN+rVV10, and partly on a structure that a learned potential relaxed, and DFT didn't.", "The ground state's band edges weren't searched for again with spin–orbit coupling, so its gap with that may be too wide."]}, "run_times": {"this_property": ["Our DFT code, r²SCAN+rVV10 single point with Bader charges (18 atoms, 60 k-points): 30 s on 16 vCPUs (AMD EPYC)."]}}